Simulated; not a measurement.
{"material": "amorphous Ti₅₃Ta₃₀Nb₁₁Si₆ oxide", "family": "optical oxide films and glasses", "design": {"base": "Ti", "second": "Nb", "second_percent": 11, "third": "Si", "third_percent": 6, "fourth": "Ta", "fourth_percent": 30}, "nominal_atomic_percent": {"Nb": 3.43, "O": 68.8, "Si": 1.87, "Ta": 9.36, "Ti": 16.54}, "method": "One cell of this glass, which learned potentials quenched from the melt and DFT then relaxed. One cell's values scatter about the glass's. Springs kept the hot anions from pairing. So fast a quench leaves more disorder than a real glass has, and the composition may really crystallise or unmix. VASP then calculated the cells in r²SCAN+rVV10 at one k-point, without spin. A cell counts as relaxed if no force is over 0.15 eV/Å. A learned potential proposes how the ions follow a strain or a field, and directions in which it slides are pinned. That can leave one cell's modulus a fifth too high. The moduli are Voigt's averages, an upper bound. Neighbours are counted within 1.32 times the cation's usual distance to its three nearest anions, and their means are over the cations. The mean bond length averages each kind of bond's median. The formation energy is from the elements' crystals and molecules, whose runs had their own cutoff and k-meshes, with no correction. The electrons' responses are plain r²SCAN's. The spectrum is of independent electrons on a finer mesh, with the empty bands raised by HSE06's shift. Tauc's line is fitted where α is 30,000 to 200,000 per cm, and no gap is given where it ends well below the cells' lowest transitions. The index is at 633 nm, from ε∞ in a finite field, with that spectrum's dispersion.", "check_against_measurements": {"summary": "Against measurements on dense films and bulk glasses of oxides and oxynitrides, this method's mean error, and its root-mean-square error in a change, were: density 1% low and 5% (45 cases); Young's modulus 18% low and 21% (29 cases); index 1% high and 3% (34 cases); dielectric constant κ 3% low and 37% (76 cases); Tauc gap 13% low and 23% (31 cases, and 1 with no value). Over amorphous materials of all sorts, they were 1% high and 2% for 50 bond lengths, and 1% high and 13% for 53 coordination numbers. No formation energy or thermal conductivity was compared.", "properties": {"density": {"bar": "met", "least_change_taken_as_resolved": "12%"}, "Young's modulus": {"bar": "missed, with an error in a change of 21% (23% among films), against a bar of 11% and 64% for predicting no change", "least_change_taken_as_resolved": "26%"}, "refractive index": {"bar": "missed, with an error in a change of 4.1% among films, against a bar of 3.5% and 19% for predicting no change", "least_change_taken_as_resolved": "7%"}, "dielectric constant κ": {"bar": "missed, with an error in a change of 37% (45% among films), against a bar of 15% and 90% for predicting no change", "least_change_taken_as_resolved": "57%"}, "Tauc gap": {"bar": "missed, with an error in a change of 23%, against a bar of 9% and 39% for predicting no change", "least_change_taken_as_resolved": "26%"}, "mean bond length": {"bar": "missed, with an error in a change of 2.7% among films, against a bar of 2% and 22% for predicting no change", "least_change_taken_as_resolved": "4%"}, "mean coordination number": {"bar": "missed, with an error in a change of 13% (15% among films), against a bar of 10% and 69% for predicting no change", "least_change_taken_as_resolved": "17%"}}}, "atoms_in_the_cell": {"Nb": 3, "O": 66, "Si": 2, "Ta": 9, "Ti": 16}, "density_g_per_cm3": 5.036, "youngs_modulus_gpa": 93.465, "mean_coordination": 5.267, "mean_bond_length_angstrom": 1.913, "formation_energy_ev_per_atom": -3.105, "static_dielectric_constant": 19.863, "refractive_index": 2.176, "tauc_gap_ev": 4.365, "bulk_modulus_gpa": 67.092, "shear_modulus_gpa": 36.861, "electronic_dielectric_constant": 4.5, "hse06_gap_between_levels_at_gamma_ev": 4.274, "failures": [], "structure_from_the_learned_potential": {"cubic_cell_side_angstrom": 10.749, "positions_angstrom": {"Nb": [[4.892, 0.431, 2.118], [6.675, 4.788, 9.045], [2.028, 9.571, 6.749]], "O": [[8.944, 1.044, 6.907], [1.124, 7.721, 6.117], [6.642, 0.064, 8.074], [6.565, 10.538, 2.672], [10.554, 2.309, 1.843], [3.862, 9.672, 2.069], [10.22, 4.475, 8.115], [6.606, 6.529, 9.783], [7.795, 2.239, 1.996], [9.407, 6.876, 8.749], [8.733, 10.436, 4.772], [6.687, 2.707, 9.012], [1.922, 7.74, 3.421], [9.424, 6.62, 0.675], [0.753, 8.877, 8.184], [3.925, 3.543, 1.981], [0.569, 2.455, 5.986], [2.363, 4.775, 7.418], [4.909, 4.597, 8.306], [0.878, 6.11, 9.96], [1.675, 2.76, 3.268], [3.06, 4.158, 10.374], [8.788, 9.012, 7.045], [8.922, 1.762, 10.413], [2.405, 0.348, 7.741], [1.303, 2.375, 8.739], [0.471, 8.678, 1.048], [3.431, 6.538, 9.166], [5.167, 2.026, 6.559], [5.324, 8.936, 10.131], [8.061, 8.185, 2.141], [9.75, 1.758, 3.963], [4.186, 6.38, 6.536], [7.705, 5.16, 7.624], [1.056, 4.99, 4.331], [3.78, 4.114, 4.889], [6.871, 5.904, 1.681], [5.557, 7.348, 4.81], [1.941, 5.372, 1.815], [1.481, 10.515, 2.616], [6.127, 9.891, 5.672], [3.674, 8.752, 7.838], [7.802, 6.082, 4.27], [10.702, 3.779, 10.6], [2.654, 9.949, 10.121], [4.008, 1.729, 9.312], [9.206, 10.529, 1.823], [9.81, 6.454, 5.977], [4.584, 1.463, 3.623], [8.368, 9.038, 10.106], [7.083, 1.678, 4.619], [9.598, 4.684, 2.582], [10.023, 7.345, 3.423], [6.124, 3.865, 3.387], [2.954, 7.609, 0.611], [0.662, 10.38, 5.722], [5.735, 1.402, 0.582], [3.157, 1.405, 1.018], [8.174, 4.34, 10.327], [6.283, 8.068, 7.62], [4.299, 5.785, 3.121], [9.314, 3.94, 5.082], [3.375, 9.276, 5.46], [6.331, 4.447, 5.697], [0.798, 1.125, 0.041], [5.765, 3.942, 0.295]], "Si": [[3.699, 5.581, 7.873], [10.346, 2.253, 0.222]], "Ta": [[10.159, 7.828, 7.371], [8.18, 0.69, 3.195], [8.47, 6.321, 2.52], [0.639, 6.846, 4.484], [0.916, 3.559, 7.458], [9.845, 5.37, 9.974], [2.764, 4.38, 3.24], [5.021, 8.48, 6.179], [9.328, 8.844, 0.952]], "Ti": [[4.165, 2.882, 0.158], [7.34, 2.494, 0.287], [1.503, 1.348, 1.933], [5.625, 2.594, 4.836], [10.446, 3.493, 3.578], [10.164, 0.961, 5.614], [8.28, 5.155, 5.752], [2.329, 0.88, 9.493], [5.074, 5.542, 4.976], [3.636, 8.477, 9.698], [5.509, 4.78, 2.077], [6.8, 8.286, 9.325], [5.585, 1.523, 8.198], [2.369, 5.864, 0.084], [2.106, 8.806, 1.936], [7.714, 10.424, 6.536]]}}, "structure_relaxed_by_dft": {"cubic_cell_side_angstrom": 10.767, "positions_angstrom": {"Nb": [[4.886, 0.445, 2.144], [6.69, 4.777, 9.067], [2.035, 9.581, 6.771]], "O": [[8.903, 1.057, 6.927], [1.108, 7.78, 6.046], [6.636, 0.064, 8.096], [6.561, 10.576, 2.693], [10.563, 2.321, 1.838], [3.86, 9.7, 2.065], [10.277, 4.488, 8.138], [6.613, 6.524, 9.796], [7.83, 2.248, 2.01], [9.447, 6.875, 8.763], [8.728, 10.461, 4.807], [6.68, 2.701, 9.05], [1.89, 7.74, 3.362], [9.431, 6.631, 0.674], [0.834, 8.798, 8.191], [3.936, 3.546, 1.982], [0.527, 2.498, 5.986], [2.382, 4.794, 7.413], [4.927, 4.619, 8.324], [0.875, 6.116, 9.997], [1.676, 2.767, 3.262], [3.082, 4.17, 10.386], [8.852, 9.03, 7.073], [8.929, 1.76, 10.432], [2.427, 0.321, 7.796], [1.355, 2.381, 8.757], [0.469, 8.697, 1.031], [3.425, 6.556, 9.164], [5.184, 2.043, 6.58], [5.33, 8.937, 10.132], [8.019, 8.186, 2.104], [9.769, 1.753, 3.971], [4.218, 6.406, 6.538], [7.758, 5.143, 7.667], [1.073, 5.014, 4.317], [3.817, 4.121, 4.886], [6.871, 5.901, 1.664], [5.575, 7.354, 4.794], [1.943, 5.34, 1.795], [1.465, 10.536, 2.61], [6.134, 9.901, 5.693], [3.709, 8.78, 7.848], [7.797, 6.071, 4.272], [10.73, 3.768, 10.596], [2.657, 9.95, 10.174], [4.026, 1.72, 9.352], [9.21, 10.521, 1.846], [9.837, 6.453, 5.964], [4.584, 1.473, 3.655], [8.385, 9.054, 10.111], [7.08, 1.7, 4.594], [9.617, 4.707, 2.584], [9.993, 7.396, 3.395], [6.094, 3.946, 3.441], [2.968, 7.612, 0.609], [0.643, 10.441, 5.812], [5.731, 1.434, 0.633], [3.142, 1.413, 1.001], [8.197, 4.331, 10.36], [6.325, 8.097, 7.625], [4.271, 5.807, 3.107], [9.31, 3.95, 5.066], [3.382, 9.283, 5.466], [6.354, 4.458, 5.756], [0.786, 1.114, 0.038], [5.785, 3.953, 0.304]], "Si": [[3.718, 5.601, 7.871], [10.359, 2.25, 0.217]], "Ta": [[10.198, 7.81, 7.363], [8.192, 0.684, 3.216], [8.468, 6.337, 2.511], [0.606, 6.871, 4.446], [0.946, 3.564, 7.47], [9.863, 5.369, 9.988], [2.764, 4.391, 3.258], [5.021, 8.475, 6.188], [9.331, 8.842, 0.946]], "Ti": [[4.184, 2.893, 0.162], [7.359, 2.505, 0.311], [1.499, 1.35, 1.932], [5.622, 2.609, 4.852], [10.457, 3.481, 3.562], [10.15, 0.986, 5.654], [8.28, 5.151, 5.762], [2.342, 0.874, 9.541], [5.14, 5.547, 4.949], [3.635, 8.485, 9.708], [5.497, 4.807, 2.073], [6.814, 8.278, 9.347], [5.589, 1.521, 8.217], [2.377, 5.869, 0.087], [2.109, 8.829, 1.893], [7.719, 10.404, 6.574]]}}, "run_times": ["melt and quench on the learned potential PET-MAD-S 1.6 (with VASP's single points, to correct its pressure), 6 runs (96 to 103 atoms): 3,467 to 8,192 s each on 4 vCPUs (Intel Xeon).", "r²SCAN+rVV10 relaxation in VASP, 6 runs (96 to 103 atoms): 588 to 1,933 s each on 16 vCPUs (AMD EPYC, Intel Xeon).", "r²SCAN response to a field in VASP, 4 runs (96 to 103 atoms): 1,063 to 2,549 s each on 16 vCPUs (AMD EPYC, Intel Xeon).", "r²SCAN+rVV10 force constants in VASP, 4 runs (96 to 103 atoms): 589 to 948 s each on 16 vCPUs (AMD EPYC).", "r²SCAN+rVV10 elastic constants in VASP, 6 runs (96 to 103 atoms): 927 to 1,874 s each on 16 vCPUs (AMD EPYC).", "HSE06 levels in VASP, 4 runs (96 to 103 atoms): 236 to 362 s each on 16 vCPUs (AMD EPYC).", "r²SCAN optical spectrum in VASP, 4 runs (96 to 103 atoms): 628 to 914 s each on 16 vCPUs (AMD EPYC, Intel Xeon)."]}